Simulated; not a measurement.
{"formula": "BaNiRhSn2", "space_group": "I-4m2", "property": "optical response and colour of a metal", "method": {"name": "r²SCAN", "program": "dft", "known_error": "In our tests on 21 metals, its reflectance near 633 nm missed the measured one by 4 percentage points in the median, but by 19 to 28 in copper, TiN and AuAl₂, and in an earlier test by 38 in VN."}, "notes": ["The spectrum is that of independent particles, without local fields or spin–orbit coupling. The free electrons' damping isn't calculated, but taken as 0.1 eV. The transitions between bands are smeared by 0.1 eV, and their lifetimes, which would smooth peaks and dips, are left out.", "A reflectance is a flat surface's at normal incidence, and the colour is that of its mirror reflection in daylight. They and ε are means over polarisations. The film is free-standing and has that mean ε, and the sunlight is AM1.5G. The sphere is far smaller than the wavelength, and a value for a range is a mean over photon energy. The dip is the lowest clear local minimum from 390 to 750 nm, and its place is only rough.", "The lowest plasmon is taken as the first energy at which ε₁ rises through zero with an ε₂ under 2, or under 5 if that zero is sharp. The strongest peak of energy loss can lie far higher. Over 8 eV ε₁ often grazes zero, so the plasmon can be many eV wide, and another zero could have counted. Its energy hasn't been tested against measurement."], "values": {"unscreened_plasma_energy_of_free_electrons_eV": 4.28, "least_unscreened_plasma_energy_over_polarisations_eV": 3.69, "polarisation_of_plasmon_and_onset": "across c", "lowest_plasmon_eV": 11.51, "interband_onset_eV": null, "reflectance_percent": {"450 nm": 41, "550 nm": 45, "633 nm": 47, "650 nm": 45}, "permittivity_at_633_nm": {"ε1": 0.3, "ε2": 14}, "dip_in_reflectance": {"wavelength_nm": 690, "reflectance_percent": 42}, "interband_ε2": {"0.5 eV": 32, "0.75 eV": 21, "1 eV": 14, "1.25 eV": 19, "1.5 eV": 11, "2 eV": 13, "3 eV": 6.2, "5 eV": 6.6}, "colour_CIELAB": {"L*": 73, "a*": -1, "b*": 5, "C*": 5}, "sunlight_absorbed_by_an_opaque_piece_percent": 47, "daylight_through_a_10_nm_film_percent": 37, "width_of_hyperbolic_range_eV": 0.0, "absorption_of_a_small_sphere_in_water_um2_per_um3": {"400 to 700 nm": 24, "700 to 1350 nm": 10}, "mean_interband_ε2_from_800_to_2500_nm": 18}, "structure": {"cell": {"a": 4.594, "c": 11.403}, "sites": [["Ba", "2a", 0, 0, 0], ["Ni", "2c", 0, 0.5, 0.25], ["Rh", "2d", 0, 0.5, 0.75], ["Sn", "4e", 0, 0, 0.3527]], "relaxed_in": "r²SCAN", "starting_structure": "a calculated one from the Alexandria database"}, "ground_state": {"method": "r²SCAN", "program": "dft", "energy_above_hull_meV_per_atom": 75, "magnetic_order": "none"}, "notes_on_the_results": {"notes": ["The free electrons' plasma energy is 4.28 eV (4.5 across c and 3.7 along c). The plasmon is given for light polarised across c, where the crystal conducts best. That polarisation's ε₁ first rises through zero at 1.76 eV, but with an ε₂ of 14 that is too damped to count as a plasmon. The lowest zero that is sharp, or has little loss, is the plasmon at 11.51 eV.", "Up to 8 eV, the mean ε₂ of the transitions between bands has a local peak of 8.7 at 4.0 eV. For light polarised across c, the ε₂ of the transitions between bands is already over 1 at 0.3 eV, the lowest energy that is looked at, so no onset is given. A clear window, in which it stays under 1 just above the plasmon, is looked for only where the plasmon lies under 5 eV.", "At 633 nm, by axis, ε is −1.3 + 16i across c and 3.5 + 9.7i along c. Depending on the polarisation, it reflects 51% across c and 37% along c, a contrast of 15 points by the unrounded values.", "Between 0.5 and 5 eV, a small sphere of it in water absorbs with its most prominent peak at 3.36 eV, where its cross-section for each volume is 37 μm² per μm³ and ε is −0.10 + 5.7i for the polarisation that absorbs most. By 5 eV that cross-section has risen further, to 59. The sphere's plasmon needs ε₁ near −3.5 and a small ε₂.", "From 1.90 eV to 3.37 eV, ε₁ is negative for one polarisation and positive for another, and that is the widest of several such stretches. But to count as hyperbolic it has to be larger in size than ε₂ in both, and no such range is 0.05 eV wide. Within that stretch it comes nearest at 2.76 eV, where ε is −3.0 + 8.6i across c and 2.1 + 5.3i along c."]}, "run_times": {"this_property": ["r²SCAN single point with independent-particle optics (5 atoms, 512 k-points, 89 bands, k·p interpolation between the k-points): 85 s on 4 vCPUs (AMD EPYC)."]}}